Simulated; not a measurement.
{"film": "amorphous Ga–Zn oxide (Ga:Zn = 2:1)", "defect": "two H in an oxygen vacancy", "method": "Plane-wave PAW DFT in VASP 6.6.1, with the potentials In_d, Ga_d_GW, Zn, O and H, at 450 eV, in a periodic amorphous cell of about 72 metal atoms, made self-consistent at the one k-point (¼, ¼, ¼). Each run begins with a rough one in PBEsol, which in a charged cell gives a BRMIX warning, as it starts from neutral atoms. Every run is a single point at a structure that r²SCAN relaxed in our DFT code, in a cell that a learned potential had quenched. A defect's structure is a minimum from a search about one site. It needn't be the lowest there, nor its charge the stable one. The cell has one defect for about 100 O, and a uniform background cancels any charge. Its O are matched to the perfect film's by the least movement, which also names any vacant site, and a distance from the defect is from the nearest of that site and its H. r²SCAN and LAK are meta-GGAs, and HSE06 is a screened hybrid. A shift is a core electron's binding energy, as XPS sees it, less its element's mean in the perfect cell. An initial-state shift has no hole, and is that of the depth of r²SCAN's 1s level, for the metals too. A shift with the hole comes from the cost in total energy of taking an electron from one atom's O 1s, In 3d, Ga 2p or Zn 2p shell and out of the cell, while the valence electrons relax, without spin, and the atoms and the other core electrons are held. That cost less the 1s level's depth is set against its mean over eight O, or two atoms of that metal, drawn at random from the perfect cell, and the difference is added to the initial-state shift. A defect's cell is aligned with the perfect one on the levels of the half of the atoms that lie furthest from the defect. The atoms described are any hydroxyl's O, the nearest metal to any H on metal and, where electrons are trapped, the nearby metal or pair of metals whose spheres gain most s electrons in r²SCAN. Beside an H, those must also match the metals that hold the electrons in our DFT code. If that leaves no O or no metal, the most changed one is added, which is that within 4 Å whose 1s level the defect moves most, up or down. In, Ga and Zn count as bonded to O within 2.65, 2.35 and 2.5 Å, and to H within 2.45, 2.2 and 2.25, and H to O within 1.3.", "film's_making": "The film is modelled by 8 cubic, periodic and stoichiometric cells of 168 atoms, with no surface and no hydrogen of their own. A learned potential cooled each from a melt, at 10 K/ps from 1,900 to 700 K, at no pressure. r²SCAN relaxed the cells to zero pressure, though a cube keeps a shear stress of about 1 GPa, and aged them: it put a vacancy (neutral, and +2) or a proton at each O, or a hydride beside each metal atom, relaxed, undid that and relaxed again, and kept any form that was over 0.04 eV lower with no O–O or metal–metal bond. A wider search can still find lower ones. A sputtered or ALD film isn't made so, and its structure may differ.", "known_errors": "An initial-state shift can have the wrong sign beside a defect: in our first 450 or so defects, r²SCAN's hole added 0.4 to 1.0 eV at a hydroxyl, and took 0.3 to 1.0 eV from a metal with trapped electrons, 0.2 ± 0.1 from a hydride's metal and 0.1 ± 0.2 from an O beside a vacancy. Beside a charged defect that was alone, with no free carriers, the shifts would be roughly 0.2 eV higher for each positive charge and lower for each negative one, which can be 100% of them, and that isn't added. The few drawn atoms leave the zero of the shifts with a hole unsure by about 0.04 eV, or 8% of a shift of 0.5 eV. In five defects' cells, a cutoff of 600 eV or four k-points moved r²SCAN's shifts by at most 0.01 eV, or 2% of their mean size. Between gases, such shifts were within about 5% of those of PySCF with all electrons, though each metal had only two or three gases. No larger cell was tried, and no second code has repeated a film.", "lab_check": "Against hydroxyls' measured O 1s shifts in eight crystalline hydroxides and oxyhydroxides, r²SCAN's were 14% (0.16 eV) off on average, mostly too small, which passes our bar of 25%. LAK's and HSE06's were 12% off. In amorphous InGaZnO₄, ZnGa₂O₄ and ZnAl₂O₄, seven separations of O 1s from a metal's line, less the same in that metal's own oxide, were 92% (0.23 eV) off in r²SCAN, which misses that bar, though the sources themselves scatter by 0.1 to 0.3 eV. The shifts of metal–metal bonds in GaSe and InSe had the right sign and were 33% too small, but are too few for a test. No shift at a vacancy or a hydride was checked.", "series": "XPS shifts: pairs of H in oxygen vacancies in amorphous Ga–Zn oxide (Ga:Zn = 2:1)", "cell": {"name": "cell 8, site 138", "atoms_with_no_defect": "Ga48 Zn24 O96", "side_Å": 12.94, "film's_density_g/cm³": 5.08}, "charge": "0", "hydrogen_is": "two H on metals", "metals_about_the_vacant_site_in_the_perfect_film": "Ga2Zn2", "atoms_within_4_Å_of_the_defect_or_described_below,_by_their_numbers_in_this_cell,_xyz_in_Å": "the vacant site: -0.74 0.55 -0.83; H 167: 0.00 0.00 0.00; H 168: -0.48 1.44 -1.82; Ga 13: -1.02 -0.90 0.83; Zn 68: 0.50 1.63 -0.53; Ga 2: -0.80 0.00 -2.79; O 148: -2.53 0.73 -2.74; O 162: 0.34 -0.50 2.31; Zn 48: -3.02 1.31 -0.98; O 113: -2.58 0.29 0.74; O 103: 0.47 -1.24 -2.04; O 85: 0.43 0.67 -4.06; O 105: 2.19 0.77 -1.17; O 117: -0.28 2.24 1.45; O 157: -1.34 -2.36 -0.29; O 143: 0.66 3.70 -0.58; O 73: -1.55 4.11 -2.55; Zn 64: 1.27 1.43 2.33; Ga 39: 0.26 4.40 -2.22; Ga 17: 2.20 -0.77 -2.19; Ga 22: 1.82 -1.59 2.15; Ga 30: 1.83 1.98 -4.18; O 110: 1.29 3.69 -3.67; Zn 63: -2.03 1.73 2.15; Ga 12: -0.60 -2.80 -1.94; O 160: -1.52 -1.75 -3.30; Ga 4: 3.43 0.72 0.20; O 161: 1.38 -3.07 1.17; O 122: -3.22 3.13 -0.30; O 102: 2.65 2.11 1.17; O 74: -2.06 -2.05 2.24; O 164: 3.34 -0.67 1.49; Zn 56: -3.39 1.68 -4.15; Ga 47: 0.13 4.02 1.15", "atoms": [{"line": "O 1s of atom 74", "is": "the most changed O within 4 Å", "neighbours_(and_how_many_O_each_metal_has)": "Ga at 1.89 Å (4 O), Ga at 1.95 Å (5 O), Zn at 2.08 Å (4 O), Ga at 2.09 Å (4 O)", "from_the_defect_Å": 3.67, "in_the_perfect_film": "Ga at 1.87 Å (5 O), Ga at 1.89 Å (5 O), Zn at 2.00 Å (4 O)", "moved_from_there_Å": 0.06, "initial-state_shift_in_r²SCAN_eV": 0.4, "of_which_the_change_from_the_perfect_film_eV": 0.54, "shift_with_the_hole_eV": {"r²SCAN": 0.27, "LAK": 0.26, "HSE06": 0.28}}, {"line": "Ga 2p of atom 13", "is": "the nearest metal to an H on metal", "neighbours": "O at 1.86, 1.97, 2.04 and 2.09 Å; H at 1.60 Å; nearest metal Zn at 2.91 Å", "from_the_defect_Å": 1.6, "in_the_perfect_film": "O at 1.84, 1.88, 1.93 and 1.95 Å; nearest metal Zn at 2.97 Å", "moved_from_there_Å": 0.29, "initial-state_shift_in_r²SCAN_eV": 0.2, "of_which_the_change_from_the_perfect_film_eV": 0.07, "shift_with_the_hole_eV": {"r²SCAN": -0.11, "LAK": -0.06, "HSE06": -0.1}}, {"line": "Zn 2p of atom 68", "is": "the nearest metal to an H on metal", "neighbours": "O at 2.01, 2.07 and 2.21 Å; H at 1.63 and 1.79 Å; nearest metal Ga at 2.95 Å", "from_the_defect_Å": 1.63, "in_the_perfect_film": "O at 1.93, 1.97, 1.98, 2.27 and 2.37 Å; nearest metal Zn at 2.83 Å", "moved_from_there_Å": 0.27, "initial-state_shift_in_r²SCAN_eV": 0.69, "of_which_the_change_from_the_perfect_film_eV": 0.32, "shift_with_the_hole_eV": {"r²SCAN": 0.18, "LAK": 0.21, "HSE06": 0.18}}], "other_atoms_within_4_Å": {"columns": "the atom (and its neighbours), its distance from the defect in Å, its initial-state shift in r²SCAN, and the change in that from the perfect film, in eV", "rows": ["Ga 2 (4 O and 1 H, was 5 O) 1.77 0.11 0.33", "O 148 (GaZn2) 2.35 -0.21 0.38", "O 162 (Ga3Zn, was Ga2Zn) 2.39 0.33 0.07", "Zn 48 (4 O) 2.41 0.48 0.21", "O 113 (GaZn3, was Ga2Zn3) 2.43 0.28 0.13", "O 103 (Ga3) 2.43 -0.42 0.28", "O 85 (Ga3) 2.54 0.46 0.00", "O 105 (Ga2Zn) 2.60 -0.15 -0.14", "O 117 (GaZn3) 2.68 0.11 0.13", "O 157 (Ga2Zn) 2.73 -0.48 -0.03", "O 143 (Ga2Zn) 2.81 0.19 -0.30", "O 73 (Ga3) 2.97 0.41 -0.09", "Zn 64 (4 O) 3.02 0.37 -0.02", "Ga 39 (4 O) 3.08 0.24 -0.07", "Ga 17 (4 O) 3.20 -0.20 0.04", "Ga 22 (4 O) 3.23 0.16 0.07", "Ga 30 (4 O) 3.34 0.80 0.03", "O 110 (Ga3) 3.40 0.75 -0.10", "Zn 63 (4 O) 3.43 0.10 0.08", "Ga 12 (5 O) 3.46 -0.27 0.07", "O 160 (Ga3) 3.47 -0.18 0.05", "Ga 4 (4 O) 3.51 0.22 -0.09", "O 161 (Ga2Zn) 3.56 0.17 0.15", "O 122 (Ga2Zn) 3.57 0.29 0.00", "O 102 (Ga2Zn, was Ga2Zn2) 3.59 0.18 -0.28", "O 164 (Ga2Zn) 3.72 0.34 0.08", "Zn 56 (4 O) 3.74 -0.22 0.12", "Ga 47 (4 O) 3.99 0.22 -0.06"]}, "initial-state_shifts_in_r²SCAN_of_the_cell's_95_O": {"mean_change_from_the_perfect_film_of_the_17_within_4_Å_eV": 0.05, "greatest_eV": {"here": 0.75, "at_the_same_sites_in_the_perfect_film": 0.85}, "number_over_+0.8_eV": {"here": 0, "at_the_same_sites_in_the_perfect_film": 1}}, "mean_seconds_for_one_hole_on_16_vCPUs,_with_the_last_two_starting_from_r²SCAN's_orbitals": {"the start in PBEsol": 236, "r²SCAN": 304, "LAK": 262, "HSE06": 2277}, "run_times": ["r²SCAN ground state, with core levels and field gradients, in VASP, 2 runs (168 to 169 atoms): 736 to 775 s each on 16 vCPUs (AMD EPYC).", "single points with a core hole in r²SCAN, then LAK, then HSE06, in VASP, 3 runs (169 atoms): 2,475 to 3,417 s each on 16 vCPUs (Intel Xeon).", "LAK ground state, with core levels and field gradients, in VASP (169 atoms): 520 s on 16 vCPUs (Intel Xeon).", "HSE06 ground state, with core levels and field gradients, in VASP (169 atoms): 3,672 s on 16 vCPUs (AMD EPYC)."]}